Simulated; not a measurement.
{"reaction": "SbH2(OH) → SbH2 + OH", "what": "Loss of OH from dihydrido(hydroxo)antimony as a radical, in the gas", "ligands": {"OH": "hydroxo"}, "about": "Each species is calculated as one uncharged molecule in vacuum, in its lowest form found, whatever its form in a real solid, liquid or vapour. Molecules are chosen to fill series, and some have never been made.", "series": ["Loss of OH from MH2(OH) as a radical, in the gas", "Loss of X from SbH2X as a radical, in the gas", "Loss of OH from Sb(OH)Z2 as a radical, in the gas"], "method": {"program": "The DFT code, in Gaussian basis sets, with all electrons and scalar relativity (X2C).", "structures": "Shapes, conformers and spins were searched with the learned potential OrbMol-v2. The lowest few of each spin were then relaxed in PBE0-D3(BJ), which also gave the harmonic vibrations. That used x2c-TZVPPall on C and H, and the energies' basis on other atoms.", "energies": "Single points on those structures, each with a search for lower electronic states, in x2c-TZVPPall (quadruple zeta from K on) with added diffuse functions, and with no counterpoise correction. Open shells are unrestricted, and so is a singlet where that lowers it. Each species has the spin that is lowest in ωB97M-V, which is the main method. ωB97M(2) is a double hybrid.", "CCSD(T)": "On restricted Hartree–Fock orbitals, in x2c-TZVPPall, plus MP2's change on going to x2c-QZVPPall with added diffuse functions. Hf to Hg instead have cc-pwCVTZ-PP and cc-pwCVQZ-PP, with core potentials. The valence is correlated, with any shells just under it, and the rest is frozen. It isn't extrapolated to a complete basis.", "thermal_terms": "An ideal gas at 1 bar, of rigid rotors with PBE0-D3(BJ)'s unscaled harmonic vibrations. The entropy of modes under about 100 cm⁻¹ is damped by Grimme's formula. Only one conformer counts, so entropies and free energies of floppy molecules are rough. All the methods share these terms, and the spin–orbit shift.", "charges_and_bond_orders": "Intrinsic charges and spin populations come from the DFT code's own form of intrinsic atomic orbitals, and bond orders are Wiberg–Mayer indices in similar orbitals.", "spin_orbit_coupling": "Its shift is that of self-consistent two-component PBE0, in a triple-zeta basis with spin–orbit core potentials on heavy atoms. A light degenerate radical has its first-order lowering instead, and a free F, Cl or Br atom has its hydride's shift plus that lowering (an atom's from the DFT code's built-in PBE atom)."}, "check_against_measurements": "This reaction counts as unchecked, as the check had too few cases like it. On 36 measured main-group bond enthalpies (nearly all to H, halogens or alkyls, and none of them to Ga or In), ωB97M-V is off by a mean of 10 kJ/mol (3.1%), and passes the marks that were set beforehand.", "check_of_the_search": "Of 139 random reactions that were searched again, with 2.5 times the effort and other random starts, 0 of 263 species and 2 of 32 saddles came out over 4 kJ/mol lower. The largest fall in a barrier was 41 kJ/mol (13%). The reaction enthalpies moved by a mean of 0.1 kJ/mol (0.04%). That leaves out 1 whose repeat hadn't ended.", "products_less_reactants": {"enthalpy_at_298_K_kJ_per_mol": {"ωB97M-V": 316.2, "PBE0-D3(BJ)": 308.8, "r²SCAN-D4": 308.0, "ωB97M(2)": 323.0, "CCSD(T)": 315.5}, "agreement": "The 5 values agree on its sign. They span 15 kJ/mol, or 5% of ωB97M-V's.", "its_parts_kJ_per_mol": {"ωB97M-V electronic energy": 330.2, "spin–orbit shift": -1.9, "PBE0-D3(BJ) zero-point energy": -19.0, "heating to 298 K": 6.8}, "PBE0-D3(BJ)_entropy_at_298_K_J_per_mol_K": 144, "ωB97M-V_Gibbs_energy_at_1_bar_kJ_per_mol": {"298 K": 273, "500 K": 244, "700 K": 215}, "D3(BJ)_dispersion's_part_of_PBE0's_value_kJ_per_mol": 3.1}, "the_broken_bond_in_PBE0-D3(BJ)": {"ligand": "OH", "distances_Å": {"Sb–O": 1.97}, "bond_order": 0.78, "relaxed_force_constant_N_per_m": 312, "ligand's_intrinsic_charge_e": -0.48, "ligand's_Bader_charge_e": -0.62, "electronic_energy_to_part_the_unrelaxed_fragments_kJ_per_mol": 323, "their_relaxation_afterwards_kJ_per_mol": {"the rest": 0, "the ligand": 0}}, "ceilings_on_the_rate": {"method": "A rough ceiling, as no path was searched: the equilibrium constant, times the rate at which the two products would rejoin if every collision of hard spheres 5 Å across did so, and at most kT/h. A barrier to rejoining, a change of spin or the need to line up makes the real rate lower, perhaps by powers of ten. It's the forward rate alone, in the high-pressure limit, so a small molecule at a reactor's pressure can be far slower, and a surface far faster. The rates aren't checked against measurements, and an error of 10 kJ/mol changes one 8-fold at 300 °C. The methods share their entropies, whose error can be tenfold too, and isn't in the spread.", "200 °C": {"log10_of_the_rate_per_s": {"ωB97M-V": -17.4, "PBE0-D3(BJ)": -16.6, "r²SCAN-D4": -16.5, "ωB97M(2)": -18.1, "CCSD(T)": -17.3}, "spread_across_methods_in_powers_of_ten": 1.6, "in_ωB97M-V": {"set_by": "the products' parting", "ΔH_kJ_per_mol": 317, "log10_of_the_prefactor_of_exp(−ΔH/RT)_per_s": 17.6}}, "300 °C": {"log10_of_the_rate_per_s": {"ωB97M-V": -11.3, "PBE0-D3(BJ)": -10.7, "r²SCAN-D4": -10.6, "ωB97M(2)": -11.9, "CCSD(T)": -11.3}, "spread_across_methods_in_powers_of_ten": 1.4, "in_ωB97M-V": {"set_by": "the products' parting", "ΔH_kJ_per_mol": 316, "log10_of_the_prefactor_of_exp(−ΔH/RT)_per_s": 17.5}}, "400 °C": {"log10_of_the_rate_per_s": {"ωB97M-V": -7.1, "PBE0-D3(BJ)": -6.5, "r²SCAN-D4": -6.4, "ωB97M(2)": -7.6, "CCSD(T)": -7.0}, "spread_across_methods_in_powers_of_ten": 1.2, "in_ωB97M-V": {"set_by": "the products' parting", "ΔH_kJ_per_mol": 316, "log10_of_the_prefactor_of_exp(−ΔH/RT)_per_s": 17.4}}}, "species": [{"species": "SbH2(OH)", "name": "dihydrido(hydroxo)antimony", "formula": "H3OSb", "spin": "singlet", "starts_relaxed": {"by the learned potential": 24, "by DFT, until clearly higher": 4}, "in_PBE0-D3(BJ)": {"bonds_to_the_centre": [{"ligand": "H", "count": 2, "distances_Å": {"Sb–H": 1.722}, "bond_order": 0.95, "relaxed_force_constant_N_per_m": 215, "ligand's_intrinsic_charge_e": -0.13}, {"ligand": "OH", "count": 1, "distances_Å": {"Sb–O": 1.97}, "bond_order": 0.78, "relaxed_force_constant_N_per_m": 312, "ligand's_intrinsic_charge_e": -0.48}], "angles_degrees": {"H–Sb–H": [90], "H–Sb–O": [97]}, "centre's_charge_e": {"intrinsic": 0.73, "Bader": 1.33}, "dipole_moment_D": 1.4, "highest_filled_level_eV": -7.68, "orbital_gap_eV": 6.41, "zero_point_energy_kJ_per_mol": 69.9, "entropy_at_298_K_J_per_mol_K": 274, "strongest_harmonic_infrared_bands_[cm⁻¹,km/mol]": [[270, 92], [604, 125], [845, 39], [1916, 428], [3902, 69]], "atoms_Å": "Sb 0.000 0.000 0.000; H -0.934 -1.400 0.365; H -1.353 0.680 -0.821; O -0.278 0.923 1.717; H -1.193 0.901 2.002"}}, {"species": "SbH2", "name": "antimony dihydride", "formula": "H2Sb", "spin": "doublet", "⟨S²⟩_in_ωB97M-V": 0.754, "starts_relaxed": {"by the learned potential": 8, "by DFT, until clearly higher": 3}, "in_PBE0-D3(BJ)": {"bonds_to_the_centre": [{"ligand": "H", "count": 2, "distances_Å": {"Sb–H": 1.712}, "bond_order": 0.99, "relaxed_force_constant_N_per_m": 225, "ligand's_intrinsic_charge_e": -0.09}], "angles_degrees": {"H–Sb–H": [90]}, "centre's_charge_e": {"intrinsic": 0.17, "Bader": 0.66}, "centre's_intrinsic_spin_population": 1.05, "dipole_moment_D": 0.24, "highest_filled_level_eV": -6.38, "orbital_gap_eV": 3.27, "zero_point_energy_kJ_per_mol": 28.4, "entropy_at_298_K_J_per_mol_K": 235, "strongest_harmonic_infrared_bands_[cm⁻¹,km/mol]": [[839, 34], [1955, 329]], "atoms_Å": "Sb 0.000 0.000 0.000; H -0.379 -0.362 1.630; H 1.387 -0.999 0.090"}}, {"species": "OH", "name": "hydroxyl radical", "formula": "HO", "smiles": "[OH]", "spin": "doublet", "⟨S²⟩_in_ωB97M-V": 0.753}], "run_times": ["search over shapes, conformers and spins, with the learned potential OrbMol-v2, 3 runs (2 to 5 atoms): 14 to 22 s each on 4 vCPUs (AMD EPYC, Intel Xeon).", "PBE0-D3(BJ) relaxations and vibrations, in the DFT code, 3 runs (2 to 5 atoms): 5 to 72 s each on 4 vCPUs (AMD EPYC).", "single points in four functionals, with PBE0's charges and bond orders, in the DFT code, 3 runs (2 to 5 atoms): 8 to 33 s each on 4 vCPUs (AMD EPYC).", "PBE0 single points without and with spin–orbit coupling, in the DFT code, 3 runs (2 to 5 atoms): 4 to 6 s each on 4 vCPUs (AMD EPYC).", "CCSD(T) in a triple-zeta basis, and MP2 in a quadruple-zeta one, in the DFT code (5 atoms): 9 s on 8 vCPUs (AMD EPYC).", "CCSD(T) in a triple-zeta basis, and MP2 in a quadruple-zeta one, in the DFT code, 2 runs (2 to 3 atoms): 3 to 6 s each on 4 vCPUs (AMD EPYC).", "PBE0-D3(BJ) single points of the two unrelaxed fragments, in the DFT code (3 atoms): 8 s on 4 vCPUs (AMD EPYC)."]}